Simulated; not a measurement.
{"subject": "a clean grain boundary", "material": "Ru (hcp)", "boundary": "Σ31 (51-60)[0001] symmetric tilt boundary", "method": "Plane-wave PAW DFT in our DFT code, at 0 K, without vibrations or spin–orbit coupling. The cell is a periodic bicrystal of 120 atoms, with two equivalent boundaries about 13 Å apart. r²SCAN relaxed its atoms (to 0.01 eV/Å, from a shaken start in place of the program's test for saddles) and its third vector, with the other two held at r²SCAN's bulk lattice. The boundary's energy is the bicrystal's excess over the perfect crystal, on the same k-points in the plane. The work of separation is the energy to part one boundary into two faces in the same repeat, so it has no plastic work and no larger reconstruction. The faces are as the cut leaves them, and may keep part of the boundary. r²SCAN relaxed the faces on a coarser mesh, and their energy is on the bicrystal's. The values in PBEsol and RPBE are single points on r²SCAN's structures, scaled evenly to each method's own bulk volume. The bicrystal's mesh has 56 k-points, a Gaussian smearing of 0.15 eV is extrapolated to none, and the smooth cutoff's middle is 450 eV in r²SCAN, 450 eV in PBEsol and 450 eV in RPBE. The search for lower electronic states was on for these energies.", "search": "Potentials only proposed the structures. 6,474 trials, many with annealing, varied the grains' slide and the boundary's number of atoms, in repeats of up to 2 coincidence cells. Most ran on the learned potential NEP89, and the learned potential PET-MAD ranked the best. The first two searches, which were independent, ended on the same energy. r²SCAN relaxed 4 candidates, and this is the lowest that ended soundly, or the simplest within 0.003 J/m² plus 0.7% of it. The cut is the weakest that the potential found among 111 flat and wavy ones, with the two weakest compared in r²SCAN.", "lab_check": "This sort missed its lab check, of clean boundaries in metals. The median of three of our higher-energy boundaries stood for a polycrystal. The energies were measured hot, and ours are at 0 K. Works of separation are unchecked.", "our_tests": "These are of samples from all our crystals. Of 62 boundaries searched again, about three times as long and from other seeds, 4 fell by 3 to 5% in energy and no other by over 1%. In 30, grains 1.7 times as thick changed the energy by 1.3% on average (at most 6.5%), and the excess volume by 0.03 Å (10% of its mean). Relaxing 13 again, with no symmetry and the program's own tolerances and test for saddles, left 12 within 0.5%, while one grain of the other transformed. On six, VASP's r²SCAN was within 3% of our DFT code's in the work of separation, and in the energy within 4%, or 0.003 J/m² for a twin of 0.02.", "doubts": ["Some of these results are doubtful; see the notes after them."], "geometry": {"relation": "The upper grain is the lower one turned by 180° about the boundary's normal.", "disorientation_deg": 17.9, "lower_grain's_directions": {"x": "[0001]", "y": "[7 -11 4 0]"}, "r²SCAN_lattice_constants_A": [2.704, 2.704, 4.262], "in_series": ["symmetric tilt about [0001], at 42.1° (the tilt angle, which is 0° on (11-20))"]}, "boundary_energy_J_m2": {"r²SCAN": 1.982, "PBEsol": 2.091, "RPBE": 1.801}, "work_of_separation_J_m2": {"r²SCAN": 4.77, "PBEsol": 5.25, "RPBE": 4.07}, "agreement": "The methods agree on the sign of the boundary's energy, and span 15% of r²SCAN's value. The methods agree on the sign of the work of separation, and span 25% of r²SCAN's value.", "r²SCAN_form": {"about": "A bond joins atoms within 3.24 Å. An atom is disturbed if its nearest shells, of twelve or more atoms, lie, as a root mean square, over a tenth of the shortest bond from their places in either grain. A hole's radius is the distance from its middle to the nearest nucleus. Counts are for one boundary.", "excess_volume_A3_per_A2": 0.29, "repeat_in_coincidence_cells": 1, "repeat's_area_A2": 64.2, "the_boundary's_plane_is": "a glide plane", "disturbed_atoms_per_nm2": 34.3, "net_bonds_missing_per_nm2": 12.5, "bonds_cut_in_separation_per_nm2": 48.3, "shortest_distances_A": {"bicrystal": {"Ru–Ru": 2.38}, "bulk": {"Ru–Ru": 2.64}}, "roomiest_hole's_radius_A": {"bicrystal": 2.0, "bulk": 1.89}}, "r²SCAN_sites": {"about": "The 12 most disturbed of the boundary's unlike sites, and then the bulk's.", "columns": ["element", "height_over_the_boundary_A", "in_each_repeat", "bonds", "shortest_bond_A", "mean_bond_A", "voronoi_volume_A3", "bader_charge_e"], "rows": [["Ru", 1.88, 2, 11, 2.38, 2.68, 13.9, -0.02], ["Ru", 1.37, 2, 11, 2.56, 2.61, 13.0, -0.02], ["Ru", 0.17, 2, 12, 2.56, 2.84, 16.3, 0.0], ["Ru", 0.12, 2, 11, 2.42, 2.66, 13.6, 0.0], ["Ru", 1.09, 2, 11, 2.38, 2.76, 15.0, -0.01], ["Ru", 0.21, 2, 12, 2.57, 2.73, 14.2, -0.01], ["Ru", 3.42, 2, 11, 2.6, 2.63, 13.6, 0.0], ["Ru", 2.82, 2, 11, 2.61, 2.69, 14.6, 0.01], ["Ru", 1.38, 2, 12, 2.66, 2.7, 14.0, -0.02], ["Ru", 0.92, 2, 11, 2.58, 2.66, 13.8, -0.01], ["Ru", 1.8, 2, 11, 2.61, 2.7, 14.4, 0.01], ["Ru", 2.16, 2, 12, 2.62, 2.67, 13.5, 0.0], ["Ru", "bulk", null, 12, 2.64, 2.67, 13.5, 0.0]]}, "r²SCAN_other_forms": [{"repeat_in_coincidence_cells": 2, "boundary_energy_J_m2": 2.026, "excess_volume_A3_per_A2": 0.3}, {"repeat_in_coincidence_cells": 1, "boundary_energy_J_m2": 2.041, "excess_volume_A3_per_A2": 0.31}], "r²SCAN_structure": {"about": "The relaxed bicrystal, in Cartesian Å. One boundary lies at z = 12.91, and the other at about 0.", "cell": [[4.262, 0.0, 0.0], [0.0, 15.056, 0.0], [0.0, 0.0, 25.818]], "atoms": ["Ru 0.00 5.25 0.12", "Ru 2.13 7.16 0.17", "Ru 0.00 2.45 0.21", "Ru 2.13 3.91 0.92", "Ru 2.13 1.31 1.09", "Ru 0.00 12.64 1.37", "Ru 0.00 9.95 1.38", "Ru 0.00 7.30 1.80", "Ru 2.13 14.12 1.88", "Ru 2.13 11.33 2.16", "Ru 2.13 8.69 2.38", "Ru 0.00 4.36 2.44", "Ru 2.13 5.97 2.74", "Ru 0.00 1.75 2.82", "Ru 2.13 3.21 3.41", "Ru 0.00 14.26 3.42", "Ru 0.00 11.56 3.69", "Ru 2.13 0.64 3.95", "Ru 0.00 8.88 3.95", "Ru 2.13 13.01 4.30", "Ru 0.00 6.20 4.32", "Ru 2.13 10.32 4.60", "Ru 2.13 7.64 4.91", "Ru 0.00 3.45 4.93", "Ru 2.13 4.96 5.35", "Ru 0.00 0.87 5.48", "Ru 0.00 13.25 5.82", "Ru 2.13 2.30 6.01", "Ru 0.00 10.56 6.16", "Ru 2.13 14.71 6.43", "Ru 0.00 7.88 6.48", "Ru 2.13 12.02 6.75", "Ru 0.00 5.22 6.90", "Ru 2.13 9.33 7.09", "Ru 2.13 6.66 7.43", "Ru 0.00 2.57 7.56", "Ru 2.13 4.08 7.98", "Ru 0.00 14.94 8.00", "Ru 0.00 12.26 8.30", "Ru 2.13 1.33 8.59", "Ru 0.00 9.58 8.61", "Ru 0.00 6.89 8.96", "Ru 2.13 13.70 8.96", "Ru 2.13 11.03 9.22", "Ru 2.13 8.33 9.49", "Ru 0.00 4.32 9.50", "Ru 2.13 5.78 10.09", "Ru 0.00 1.56 10.17", "Ru 2.13 3.17 10.46", "Ru 0.00 13.90 10.53", "Ru 0.00 11.25 10.75", "Ru 0.00 8.46 11.03", "Ru 2.13 0.23 11.11", "Ru 2.13 12.63 11.53", "Ru 2.13 9.95 11.54", "Ru 0.00 6.21 11.82", "Ru 0.00 3.61 11.99", "Ru 2.13 5.07 12.70", "Ru 0.00 0.37 12.74", "Ru 2.13 2.28 12.79", "Ru 0.00 9.81 13.03", "Ru 2.13 7.89 13.07", "Ru 0.00 12.60 13.12", "Ru 2.13 11.14 13.83", "Ru 2.13 13.74 14.00", "Ru 0.00 2.42 14.28", "Ru 0.00 5.11 14.29", "Ru 0.00 7.76 14.70", "Ru 2.13 0.93 14.79", "Ru 2.13 3.72 15.07", "Ru 2.13 6.37 15.29", "Ru 0.00 10.69 15.35", "Ru 2.13 9.08 15.65", "Ru 0.00 13.31 15.73", "Ru 2.13 11.85 16.32", "Ru 0.00 0.80 16.33", "Ru 0.00 3.50 16.60", "Ru 2.13 14.42 16.86", "Ru 0.00 6.17 16.86", "Ru 2.13 2.05 17.21", "Ru 0.00 8.86 17.23", "Ru 2.13 4.73 17.51", "Ru 2.13 7.41 17.82", "Ru 0.00 11.60 17.83", "Ru 2.13 10.10 18.26", "Ru 0.00 14.19 18.39", "Ru 0.00 1.81 18.73", "Ru 2.13 12.75 18.92", "Ru 0.00 4.49 19.06", "Ru 2.13 0.35 19.34", "Ru 0.00 7.18 19.38", "Ru 2.13 3.04 19.66", "Ru 0.00 9.83 19.81", "Ru 2.13 5.72 20.00", "Ru 2.13 8.39 20.34", "Ru 0.00 12.49 20.47", "Ru 2.13 10.98 20.89", "Ru 0.00 0.12 20.91", "Ru 0.00 2.80 21.21", "Ru 2.13 13.72 21.50", "Ru 0.00 5.48 21.52", "Ru 2.13 1.36 21.87", "Ru 0.00 8.17 21.87", "Ru 2.13 4.03 22.13", "Ru 2.13 6.73 22.40", "Ru 0.00 10.73 22.41", "Ru 2.13 9.27 23.00", "Ru 0.00 13.50 23.08", "Ru 2.13 11.89 23.37", "Ru 0.00 1.16 23.44", "Ru 0.00 3.81 23.66", "Ru 0.00 6.59 23.94", "Ru 2.13 14.82 24.02", "Ru 2.13 2.42 24.44", "Ru 2.13 5.11 24.45", "Ru 0.00 8.84 24.73", "Ru 0.00 11.44 24.89", "Ru 2.13 9.98 25.61", "Ru 0.00 14.69 25.65", "Ru 2.13 12.78 25.69"]}, "notes_on_the_results": {"doubts": ["Few or none of the search's random starts led straight to this form, so a lower one may well exist.", "In r²SCAN, PBEsol and RPBE the cleaved cell is spin-polarised."]}, "run_times": ["search for the boundary's low forms, on the learned potential NEP89 (in LAMMPS) and the learned potential PET-MAD, 4 runs: 1,309 to 1,737 s each on 16 vCPUs (AMD EPYC).", "r²SCAN relaxation of the bulk, in our DFT code (2 atoms): 21 s on 16 vCPUs (AMD EPYC).", "r²SCAN relaxation of one form of the boundary, with single points of it and of the perfect crystal, in our DFT code, 3 runs (116 to 128 atoms): 587 to 824 s each on 16 vCPUs (AMD EPYC).", "r²SCAN relaxation of one form of the boundary, with single points of it and of the perfect crystal, in our DFT code (252 atoms): 1,139 s on 32 vCPUs (AMD EPYC).", "r²SCAN single points of the bicrystal and the perfect crystal, in our DFT code, 3 runs (120 to 252 atoms): 760 to 3,348 s each on 32 vCPUs (AMD EPYC, Intel Xeon).", "search for the weakest cut, on the learned potential PET-MAD (120 atoms): 165 s on 16 vCPUs (AMD EPYC).", "r²SCAN relaxation and single point of the cleaved cell, in our DFT code, 2 runs (120 atoms): 7,556 to 12,955 s each on 32 vCPUs (AMD EPYC, Intel Xeon).", "PBEsol relaxation of the bulk, in our DFT code (2 atoms): 17 s on 16 vCPUs (AMD EPYC).", "PBEsol single points of the bicrystal and the perfect crystal, in our DFT code (120 atoms): 465 s on 16 vCPUs (AMD EPYC).", "PBEsol single point of the cleaved cell, in our DFT code (120 atoms): 1,085 s on 32 vCPUs (AMD EPYC).", "RPBE relaxation of the bulk, in our DFT code (2 atoms): 17 s on 16 vCPUs (AMD EPYC).", "RPBE single points of the bicrystal and the perfect crystal, in our DFT code (120 atoms): 1,212 s on 16 vCPUs (Intel Xeon).", "RPBE single point of the cleaved cell, in our DFT code (120 atoms): 4,846 s on 32 vCPUs (Intel Xeon)."]}